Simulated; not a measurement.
{"formula": "Sr6SeS5", "space_group": "C2/m", "property": "refractive index and optical absorption", "method": {"name": "r²SCAN+rVV10 by independent particles, moved to HSE06's gap, without excitons, local fields, phonons or spin–orbit coupling", "program": "dft", "known_error": "In our tests on 54 crystals with direct gaps over 1.2 eV, it missed the refractive index measured below the gap by 3% on average, while Abbe numbers were about a quarter too high, and absorption near the edge was often only half the measured."}, "notes": ["The onsets share the error of HSE06's gap. In our tests on 150 semiconductors to which it gave 1 to 4 eV, HSE06 missed the measured gap by 0.3 eV on average, and was up to about 1 eV too narrow in ionic ones.", "Coordinates of k are in the reciprocal axes of the conventional cell.", "The remaining notes are on the crystal's structure and ground state.", "The gap in r²SCAN+rVV10 is typically 20 to 30% too narrow, by our tests."], "caution": "Some of these results are doubtful; see the notes after them.", "values": {"refractive_index_at_long_wavelengths": 2.09, "electronic_permittivity": 4.38, "refractive_index_at_589_nm": 2.17, "birefringence_at_long_wavelengths": 0.0, "birefringence_at_589_nm": 0.0, "abbe_number": 18, "onset_of_direct_absorption_at_1_per_μm_eV": 3.83, "onset_above_band_gap_eV": 0.48, "onset_of_direct_absorption_at_10_per_μm_eV": 4.03, "direct_absorption_at_589_nm_per_μm": 0, "efficiency_of_an_ideal_solar_cell_0.5_μm_thick_by_direct_absorption_percent": 0.2}, "structure": {"cell": {"a": 7.416, "b": 12.844, "c": 7.414, "beta": 109.48}, "sites": [["Sr", "4i", 0.2543, 0, 0.7466], ["Sr", "8j", 0.2464, 0.3306, 0.7477], ["Se", "2a", 0, 0, 0], ["S", "2d", 0, 0.5, 0.5], ["S", "4g", 0, 0.3333, 0], ["S", "4h", 0, 0.1659, 0.5]], "relaxed_in": "r²SCAN+rVV10", "starting_structure": "a calculated one from the Alexandria database"}, "ground_state": {"method": "r²SCAN+rVV10", "program": "dft", "energy_above_hull_meV_per_atom": 4, "magnetic_order": "none"}, "notes_on_the_results": {"notes": ["Every transition is moved up by 0.59 eV, which makes the least direct gap 3.79 eV, as in HSE06. The band gap in HSE06 is 3.35 eV, and without phonons nothing is absorbed between the two.", "The transition across r²SCAN+rVV10's least direct gap, at a point near k = (0, 0.89, 0), is forbidden or nearly so: its Kane energy 2|p|²/m is under 0.01 eV. The first transition at that point whose mean Kane energy is 1 eV or more lies 0.12 eV higher.", "The polarisations' onsets lie close together: their spread, from where one reaches 1 per μm to where all do, is 0.05 eV.", "Up to 11 eV, the mean ε₂, smoothed, has peaks of 6.5 at 7.2 eV and 6.8 at 8.0 eV.", "Spin–orbit coupling, which is left out, narrows the band gap by 0.06 eV, and may move the onsets by as much."]}, "run_times": {"this_property": ["HSE06 single point with band energies, 2 runs (12 atoms, 3×3×3 k-mesh): 20 s (bands at 1 k-point) and 25 s (bands at 4 k-points) on 16 vCPUs (AMD EPYC).", "r²SCAN+rVV10 single point with independent-particle optics, 2 runs (12 atoms, 60 k-points): 31 s (1 k-point for the optics, 56 empty bands) and 8.8 min (90 empty bands) on 4 vCPUs (AMD EPYC).", "Together these used 49 vCPU-minutes."]}}